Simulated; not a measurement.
{"material": "amorphous Sb₄₀As₂₁Si₉Se₃₀", "nominal_atomic_percent": {"As": 21.0, "Sb": 40.0, "Se": 30.0, "Si": 9.0}, "how_its_cells_were_made": "A learned potential (a NEP) cooled 6 melts of about 100 atoms (starting temperature 1200 K) at 0.7 K/ps, under 0.3 GPa, and another, PET-MAD, annealed them. VASP, in r²SCAN+rVV10 without spin, then relaxed each glass's atoms and volume at 0 K. The melts were cooled under a load, which was chosen to bring six trial glasses near their measured densities. So fast a quench leaves more disorder than a real glass has, and the composition may really crystallise or unmix.", "cell": "Number 3 of 6. One cell's values scatter about the glass's.", "atoms_in_the_cell": {"As": 21, "Sb": 39, "Se": 29, "Si": 9}, "structure": {"method": "A learned potential's quench, last relaxed in r²SCAN+rVV10 by our DFT code.", "cubic_cell_side_angstrom": 14.187, "positions_angstrom": {"As": [[9.93, 10.24, 13.23], [9.21, 7.07, 1.23], [6.18, 13.07, 6.43], [7.25, 8.72, 12.91], [2.99, 8.09, 14.1], [3.99, 11.08, 13.11], [7.14, 10.85, 7.09], [4.7, 7.17, 1.44], [10.05, 4.72, 10.01], [3.45, 5.04, 1.92], [8.99, 1.36, 2.1], [5.8, 7.52, 5.18], [12.49, 5.39, 7.07], [8.62, 9.67, 9.34], [10.52, 5.0, 0.76], [13.92, 8.94, 6.81], [6.18, 7.53, 8.65], [7.93, 9.63, 3.24], [5.98, 10.32, 0.16], [11.18, 4.71, 3.1], [8.64, 9.5, 5.6]], "Sb": [[5.15, 9.2, 3.23], [2.28, 7.3, 8.01], [9.92, 12.06, 9.56], [2.89, 11.91, 1.22], [3.68, 6.0, 5.77], [1.7, 10.72, 11.15], [8.46, 3.22, 0.28], [6.22, 9.48, 10.58], [7.94, 12.28, 2.96], [1.64, 10.52, 5.72], [14.14, 5.47, 9.15], [13.41, 7.89, 10.54], [9.49, 6.28, 12.07], [7.71, 1.15, 11.48], [7.12, 4.13, 9.65], [6.5, 6.27, 13.79], [10.39, 8.81, 11.04], [4.43, 5.44, 8.56], [12.02, 2.73, 7.71], [6.01, 0.42, 13.77], [13.77, 0.78, 2.45], [5.28, 12.68, 3.95], [2.25, 0.85, 12.52], [13.8, 10.76, 13.13], [11.47, 8.59, 0.56], [7.75, 12.34, 0.05], [1.3, 9.43, 1.51], [7.89, 5.76, 7.36], [7.53, 2.38, 4.05], [12.38, 3.56, 10.54], [2.25, 8.37, 3.97], [11.45, 12.3, 12.32], [4.44, 13.33, 11.72], [5.1, 1.22, 2.95], [10.53, 6.7, 8.28], [11.08, 11.18, 2.43], [9.01, 6.14, 3.8], [14.09, 6.83, 5.09], [12.3, 6.29, 12.88]], "Se": [[14.1, 6.54, 1.52], [9.87, 1.73, 12.78], [1.75, 14.06, 4.7], [1.2, 2.74, 6.74], [2.59, 13.72, 8.36], [10.16, 0.96, 9.14], [1.09, 3.01, 2.87], [4.3, 2.51, 5.08], [11.47, 13.12, 0.96], [3.61, 2.59, 10.92], [4.41, 3.49, 0.32], [12.4, 2.36, 0.88], [7.8, 12.74, 10.9], [8.39, 13.96, 5.97], [9.66, 3.23, 6.46], [1.35, 4.74, 12.84], [3.54, 10.01, 7.6], [0.79, 12.88, 0.01], [14.06, 11.08, 9.27], [13.33, 13.84, 7.43], [12.04, 1.16, 4.35], [4.7, 6.11, 11.84], [6.56, 2.06, 8.15], [11.82, 7.91, 4.14], [13.41, 11.31, 3.79], [6.99, 4.72, 2.89], [1.82, 8.15, 11.15], [10.53, 11.08, 5.8], [0.11, 0.38, 11.01]], "Si": [[2.11, 2.17, 4.67], [11.0, 2.4, 2.72], [12.38, 9.83, 5.23], [1.18, 0.46, 6.82], [0.5, 13.24, 9.2], [1.8, 6.09, 0.47], [3.55, 4.23, 12.49], [5.54, 9.08, 6.92], [8.65, 1.46, 7.55]]}}, "density": {"method": "The volume that VASP's r²SCAN+rVV10 gave after the learned potential's quench.", "known_error": "It was about 4% under the measured density in 32 chalcogenide glasses and films.", "g_per_cm3": 5.16}, "thermal_conductivity": {"method": "Calculated by the harmonic theory of Allen and Feldman, in r²SCAN+rVV10 without spin, by our plane-wave PAW DFT code. That relaxed the cell's atoms again at its volume, to 0.003 eV/Å, and found its force constants by perturbation theory, at 300 eV and Γ. They were interpolated to 4×4×4 wavevectors. The long-ranged forces of the Born charges are left out in this cell, where the filled and empty levels at that k-point, which may be a defect's, lie within 0.5 eV, and the levels there are smeared by 0.05 eV. A mode's diffusivity sums its couplings to the others by the heat flux, and we gave that sum's delta function a Gaussian's standard deviation of 0.4 meV, which is four spacings of the lower half of the modes. The modes have Bose–Einstein statistics, and the structure is frozen at every temperature. Anharmonicity, the long free paths of sound waves, any electrons' heat and a film's interfaces are left out.", "known_error": "It usually reads low, and it failed its check on changes. For about 35 chalcogenide glasses and films at room temperature, it gave a median of about 0.75 of the measured value, and 0.6 to 1.15 for eight in ten. Most bulk selenides read about 0.7, as did Ge₂Sb₂Te₅, the best-measured film, while one laboratory's films and two Te-rich glasses mostly read high. It followed the changes among bulk Ge–Ga–Se glasses, but among like tellurides it did worse than assuming none. Other temperatures are unchecked, and many such glasses soften or crystallise below 600 K.", "at_300_k_w_per_m_k": 0.158, "along_x_y_and_z_at_300_k_w_per_m_k": [0.174, 0.163, 0.138], "by_temperature_w_per_m_k": {"100 K": 0.147, "150 K": 0.153, "200 K": 0.156, "250 K": 0.157, "300 K": 0.158, "400 K": 0.159, "500 K": 0.159, "600 K": 0.16}}, "run_times": ["r²SCAN+rVV10 relaxation, perturbation theory and Allen–Feldman sums in our DFT code (98 atoms): 1,264 s on 16 vCPUs (AMD EPYC)."]}